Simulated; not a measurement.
{"formula": "NiRhGa2", "space_group": "P4/mmm", "property": "relaxed structure and formation energy", "method": {"name": "r²SCAN", "program": "dft", "known_error": "On alloys and other crystals with few anions or none in our tests, it missed measured formation enthalpies by 0.05 eV per atom and volumes by 1.5% on average. Its competing phases and elements may have used any of our builds. Put on one zero, their energies agreed within 0.13 meV per atom in nine of ten, but about one magnetic run in fifty ended in another state."}, "notes": ["A learned potential took the relaxation's first steps, and DFT finished it. No distortion of lower symmetry was looked for, except any that an order of spins or orbitals brings, so the crystal may be unstable against one.", "The hull is built from a list of measured and predicted phases of these elements, in the same method. Most of those were relaxed by a learned potential and then loosely by DFT, which in a few left the potential's cell as it was.", "In our tests the cohesive energies of 22 transition metals missed by 0.4 eV per atom on average, and a compound carries its elements' errors in proportion.", "The states at the Fermi level are averaged over about 0.1 eV.", "The formation energy is relative to ferromagnetic fcc Ni, fcc Rh and α-Ga.", "Our list of phases has no other structure of this formula, so none was compared."], "values": {"formation_energy_eV_per_atom": -0.518, "energy_above_hull_meV_per_atom": 47, "cohesive_energy_eV_per_atom": 4.46, "band_gap_eV": 0.0, "states_at_fermi_level_per_eV_per_atom": 0.48, "unenhanced_sommerfeld_coefficient_mJ_per_K2_per_mol_of_atoms": 1.13, "density_g_per_cm3": 9.79, "volume_Å3_per_atom": 12.76, "magnetic_order": "none", "dimensions_of_bonding": 3, "is_polar": false, "nearest_neighbours_Å": {"Ni–Ga": 2.51, "Rh–Ga": 2.6}, "neighbours": {"Ni": "8 Ga at 2.51 Å and 2 Rh at 2.88 Å", "Rh": "8 Ga at 2.60 Å, 2 Ni at 2.88 Å and 4 Rh at 2.98 Å", "Ga": "4 Ni at 2.51 Å, 4 Rh at 2.60 Å and 6 Ga (1 at 2.72, 4 at 2.98 and 1 at 3.04 Å)"}, "shortest_distances_of_other_pairs_Å": {"Ni–Ni": 2.98}, "lowest_mixture_of_other_formulas": [{"formula": "NiGa", "space_group": "P6/mmm", "share_of_atoms": 0.5, "formation_energy_eV_per_atom": -0.402, "structure_is_by_analogy": true}, {"formula": "RhGa", "space_group": "Pm-3m", "share_of_atoms": 0.5, "formation_energy_eV_per_atom": -0.727, "structure_is_from": "the Materials Project"}], "energy_above_that_mixture_meV_per_atom": 47}, "structure": {"cell": {"a": 2.977, "c": 5.76}, "sites": [["Ni", "1a", 0, 0, 0], ["Rh", "1b", 0, 0, 0.5], ["Ga", "2h", 0.5, 0.5, 0.2361]], "relaxed_in": "r²SCAN", "before_relaxation": {"source": "a calculated one from the Alexandria database", "space_group": "P4/mmm", "cell": {"a": 3.017, "c": 5.84}, "sites": [["Ni", "1a", 0, 0, 0], ["Rh", "1b", 0, 0, 0.5], ["Ga", "2h", 0.5, 0.5, 0.237]]}}, "notes_on_the_results": {"notes": ["The NiGa in the mixture lies 41 meV per atom below a measured form, which is in space group Pm-3m (COD 1523760).", "No lower state came from starting with parallel or opposed spins."]}, "run_times": {"relaxation_and_ground_state": ["The learned potential PET-OMat, first guess at the structure, which DFT may not use (4 atoms): 9 s on 4 vCPUs (Intel Xeon).", "r²SCAN single point, 9 runs: from 6 s (4 atoms, 576 k-points, light settings) to 17 s (8 atoms, 288 k-points, spin-polarised, light settings) on 4 vCPUs (AMD EPYC), summing to 91 s.", "r²SCAN relaxation (4 atoms, 810 k-points, 7 steps): 13 s on 4 vCPUs (AMD EPYC).", "r²SCAN relaxation (4 atoms, 3,872 k-points, 7 steps): 12 s on 16 vCPUs (AMD EPYC).", "r²SCAN single point with band energies (4 atoms, 968 k-points, bands at 364 k-points): 12 s on 4 vCPUs (AMD EPYC).", "Together these used 12 vCPU-minutes."]}}